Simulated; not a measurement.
{"formula": "La2Bi2Ti3O12", "space_group": "I4/mmm", "property": "Bader charges", "method": {"name": "r²SCAN, with Bader's analysis of the density", "program": "our DFT code", "known_error": "In our tests on over 100 crystals, our DFT code's and VASP's mean charges of an element differed by 0.01 e in the median, and by about 0.3 e at most, in perchlorates, where our DFT code's match a calculation with all the electrons."}, "notes": ["Sites are numbered by element in the order of the structure's list, and are given only where an element's atoms differ by 0.05 e or more.", "A Bader charge is not an oxidation state: in a salt it's usually smaller, and in an alloy it also counts how the atoms share the space.", "Our own script averages the atoms' charges, and gives any maximum of the density on a bond between two like atoms of a non-metal or metalloid to those atoms.", "The values leave out spin–orbit coupling."], "values": {"mean_charges_e": {"La": 2.17, "Bi": 1.99, "Ti": 2.32, "O": -1.27}, "charges_of_unlike_sites_e": {"O1": -1.31, "O2": -1.22, "O3": -1.34, "O4": -1.19, "O5": -1.29}, "mean_basin_volumes_Å3": {"La": 17.2, "Bi": 18.7, "Ti": 6.8, "O": 12.4}}, "structure": {"cell": {"a": 3.824, "c": 32.897}, "sites": [["La", "4e", 0, 0, 0.4342], ["Bi", "4e", 0, 0, 0.2883], ["Ti", "2a", 0, 0, 0], ["Ti", "4e", 0, 0, 0.1293], ["O", "4c", 0, 0.5, 0], ["O", "4d", 0, 0.5, 0.25], ["O", "4e", 0, 0, 0.0588], ["O", "4e", 0, 0, 0.183], ["O", "8g", 0, 0.5, 0.1164]], "relaxed_in": "r²SCAN", "starting_structure": "a calculated one from the Materials Project"}, "ground_state": {"method": "r²SCAN", "program": "our DFT code", "energy_above_hull_meV_per_atom": 2, "magnetic_order": "none"}, "notes_on_the_results": {"notes": ["The remaining notes are on the crystal's structure and ground state.", "Without spin–orbit coupling, a wide gap in r²SCAN of an oxide of Bi is typically within about 10% of the measured edge of absorption."]}, "run_times": {"this_property": ["Our DFT code, r²SCAN single point with Bader charges (19 atoms, 200 k-points): 28 s on 4 vCPUs (AMD EPYC)."]}}